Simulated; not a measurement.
{"formula": "MgPuO4", "space_group": "P2_1/c", "property": "refractive index and optical absorption", "method": {"name": "r²SCAN by independent particles, moved to HSE06's gap, without excitons, local fields, phonons or spin–orbit coupling", "program": "dft", "known_error": "We have no test on magnets, and in our tests on 54 other crystals with direct gaps over 1.2 eV, it missed the refractive index measured below the gap by 3% on average."}, "notes": ["Spin–orbit coupling, which is left out, splits a partly filled f shell, and may change the gap and this spectrum markedly.", "The onsets share the error of HSE06's gap. We have no test on such magnets, and in our tests on four magnetic dioxides of actinides HSE06 missed the measured gap by 0.3 eV on average.", "Coordinates of k are in the reciprocal axes of the conventional cell.", "The remaining notes are on the crystal's structure and ground state.", "A partly filled 5f shell has several states in r²SCAN, and a calculation can end in one that is up to 0.1 eV per atom above the lowest, with another gap and another ranking of the magnetic orders.", "r²SCAN puts the filled 5f levels of plutonium too high and the empty ones too low, so the real gap may be much wider than r²SCAN's, as it was by 1.5 to 2 eV in our tests of three dioxides.", "r²SCAN can choose the wrong magnetic order, or give one to a crystal that really has none."], "caution": "Some of these results are doubtful; see the notes after them.", "structure": {"cell": {"a": 5.676, "b": 4.95, "c": 6.029, "beta": 114.93}, "sites": [["Mg", "2a", 0, 0, 0], ["Pu", "2d", 0.5, 0, 0.5], ["O", "4e", 0.1797, 0.1905, 0.3606], ["O", "4e", 0.3352, 0.7018, 0.658]], "relaxed_in": "r²SCAN", "starting_structure": "a guess, made by putting other elements into another crystal's structure, and relaxing or resizing it with learned potentials"}, "values": {"refractive_index_at_long_wavelengths": 2.24, "electronic_permittivity": 5.02, "refractive_index_at_589_nm": 2.45, "refractive_index_at_589_nm_by_polarisation": {"at 12° from a": 2.29, "along b": 2.42, "at 13° from c": 2.62}, "birefringence_at_long_wavelengths": 0.15, "birefringence_at_589_nm": 0.325, "abbe_number": null, "onset_of_direct_absorption_at_1_per_μm_eV": 2.34, "onset_above_band_gap_eV": 0.13, "onset_of_direct_absorption_at_10_per_μm_eV": 2.63, "direct_absorption_at_589_nm_per_μm": 0, "efficiency_of_an_ideal_solar_cell_0.5_μm_thick_by_direct_absorption_percent": 15.3}, "ground_state": {"method": "r²SCAN", "program": "dft", "energy_above_hull_meV_per_atom": 20, "magnetic_order": "ferromagnetic", "kind_of_order_is_decided_in_this_method": false}, "notes_on_the_results": {"notes": ["Every transition is moved up by 1.54 eV, which makes the least direct gap 2.20 eV, as in HSE06. That is also its band gap.", "The transition across r²SCAN's least direct gap, at the zone-boundary point k = (0.5, 0, 0), is forbidden or nearly so: its Kane energy 2|p|²/m is under 0.01 eV. No transition at that point up to 3.0 eV higher has a mean Kane energy of 1 eV.", "Some polarisation reaches 1 per μm at 2.26 eV, and at 2.59 eV all of them do, a spread of 0.33 eV. The first polarisation lies at 7° from c and the last nearly perpendicular to the bc plane, 86° apart.", "Up to 9 eV, the mean ε₂, smoothed by 0.1 eV, has peaks of 3.0 at 2.8 eV, 2.2 at 3.9 eV and 4.6 at 7.1 eV.", "The mean index rises by 0.3710 from 656 to 486 nm, for an Abbe number of 3.9, which doesn't count, since the crystal absorbs at or near those wavelengths.", "Sunlight (AM1.5G) offers 10.6 mA/cm² above the band gap of 2.20 eV, of which a film 500 nm thick on a mirror, with no reflection at its front, absorbs 8.7. With only the radiative loss of a perfect absorber with that gap, a film's efficiency would be 15.3%. That is as uncertain as the absorption near the edge.", "The shift exceeds the gap that it corrects, so the strength of the absorption near the edge is uncertain. Where that absorption is strong, the index is uncertain too, even at long wavelengths. In a magnet one shift for all transitions is crude, and those within an ion's own shell, which colour many such crystals, are missing. With Pu, spin–orbit coupling could lower the edge by anything from almost nothing to about 1.2 eV, and no value from this spectrum is corrected for that. If p, d or f levels of Pu form a band edge, spin–orbit coupling mixes them, which can brighten a weak or forbidden transition, though not one that parity forbids, and can shrink the spread between polarisations. r²SCAN misplaces the f levels of Pu, so the transitions from or to them are unreliable.", "The remaining notes are on the crystal's structure and ground state.", "Another structure of this formula, one built by analogy with a form of MgUO₄, in space group Cmmm, lies 8 meV per atom below the crystal.", "The ground state's moments on plutonium are the spins alone, without the orbital moments that spin–orbit coupling brings. The real moments on plutonium, and their order, may be quite different, or they may vanish.", "The magnetic order is undecided, since the lowest states are too close to rank with confidence.", "The gap depends on the order: in r²SCAN and on the same k-points, another state, with opposed spins and no net moment, has a gap that is 0.05 eV wider."]}, "run_times": {"this_property": ["HSE06 single point with band energies, 2 runs (12 atoms, 75 k-points, bands at 7 k-points, spin-polarised): 2.5 to 6.7 min each on 16 vCPUs.", "PBEsol+U single point, 2 runs (12 atoms, 3×3×3 k-mesh, spin-polarised): 7 to 10 s each on 4 vCPUs (Intel Xeon).", "PBEsol+U search for the lowest filling of the orbitals (12 atoms, 3×3×3 k-mesh, spin-polarised, light settings): 53 s on 4 vCPUs (Intel Xeon).", "r²SCAN single point with independent-particle optics, 2 runs (12 atoms, 240 k-points, spin-polarised): 38 s (1 k-point for the optics, 40 empty bands) and 1.7 min (59 empty bands, k·p interpolation between the k-points) on 16 vCPUs (AMD EPYC).", "Together these used 3.2 vCPU-hours."]}}